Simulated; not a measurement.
{"series": "Wet etching by water, with 3 further water molecules: Si(OH)–NHSiH₃, with OH or NHSiH₃ on the centre", "what_changes": "the number of NHSiH₃ groups on the centre", "about": "These values are gathered from the members' own records, and the series may have further members that aren't given here. A pair of members is compared in the methods that have both. The methods disagree on it if two put it in opposite orders, each by more than any stated margin, and it's otherwise too close to tell if one is within that margin. Signs are counted likewise. A percentage is null where the mean size is within the margin. Agreement between methods doesn't show that they're right.", "quantities": [{"quantity": "the free-energy barrier at 25 °C, in kJ/mol, as the largest rise from the separate reactants, their complex or an intermediate", "methods_and_checks": ["Each cluster is a free molecule, whose name gives the bond that breaks after a dash, or as atoms 1 and 2 of its SMILES, and one step's rate isn't a film's etch rate. The functionals' values are def2-TZVPD single points by PySCF 2.15.1, in SMD water unless another continuum is named, on B3LYP-D4's structures, which a learned potential proposed, and with B3LYP-D4's vibrations. Any CCSD(T) is Psi4 1.11's DLPNO, with MP2's correction to the basis limit and ωB97M-V's solvation. The separate reactants are the cluster alone, and the etchant with its waters, each at 1 mol/L but for water, which is pure. Every method's barrier is along the path whose top is the lowest found by ωB97M-V, though it may start from a minimum beside that path, and every method's highest free energy is on that same path, which needn't be the lowest by the other methods. These calculations missed their check against measurements. ωB97M-V's barriers are 13 kJ/mol (17%) off on average for molecules in water, and order 49 of 53 clearly different pairs rightly, but its differences are about as far off as the measured ones are large. Against films' etch rates it's 27 kJ/mol (30%) off for Si, Ge and their compounds, and 44 (54%) too low for metals' oxides. It orders only 24 of 35 clear pairs of films rightly, and wrongly makes nitride faster than silica in dilute HF, and Ge slower than Si in H₂O₂."], "members": [{"member": "Si(OH)₃–NHSiH₃", "note": "Associative.", "ωB97M-V": 88.9, "PBE0-D3(BJ)": 83.7, "r²SCAN-D4": 73.3, "LC-ωPBE-D3(BJ)": 87.9, "CCSD(T)": 98.4, "ωB97M-V in C-PCM": 88.2}, {"member": "Si(NHSiH₃)(OH)₂–NHSiH₃", "note": "Associative.", "ωB97M-V": 93.8, "PBE0-D3(BJ)": 86.2, "r²SCAN-D4": 77.2, "LC-ωPBE-D3(BJ)": 91.7, "ωB97M-V in C-PCM": 98.6}, {"member": "Si(NHSiH₃)₂(OH)–NHSiH₃", "note": "Direct.", "ωB97M-V": 100.0, "PBE0-D3(BJ)": 100.4, "r²SCAN-D4": 91.6, "LC-ωPBE-D3(BJ)": 101.8, "CCSD(T)": 111.1, "ωB97M-V in C-PCM": 106.6}], "agreement": {"margin": 4.0, "all methods": {"on_each_member's_sign": {"agree": 3, "disagree": 0}, "on_each_pair's_order": {"agree": 2, "disagree": 0, "too_close_to_tell": 1}}, "PBE0-D3(BJ) against ωB97M-V": {"on_each_member's_sign": {"agree": 3, "disagree": 0}, "on_each_pair's_order": {"agree": 2, "disagree": 0, "too_close_to_tell": 1}, "mean_difference": -4.13, "mean_absolute_difference_as_percent_of_the_mean_size": 4.7, "mean_absolute_difference_in_changes_between_members_as_percent_of_their_mean_size": 72.1}, "r²SCAN-D4 against ωB97M-V": {"on_each_member's_sign": {"agree": 3, "disagree": 0}, "on_each_pair's_order": {"agree": 2, "disagree": 0, "too_close_to_tell": 1}, "mean_difference": -13.5, "mean_absolute_difference_as_percent_of_the_mean_size": 14.4, "mean_absolute_difference_in_changes_between_members_as_percent_of_their_mean_size": 73.9}, "LC-ωPBE-D3(BJ) against ωB97M-V": {"on_each_member's_sign": {"agree": 3, "disagree": 0}, "on_each_pair's_order": {"agree": 2, "disagree": 0, "too_close_to_tell": 1}, "mean_difference": -0.433, "mean_absolute_difference_as_percent_of_the_mean_size": 1.7, "mean_absolute_difference_in_changes_between_members_as_percent_of_their_mean_size": 35.1}, "ωB97M-V in C-PCM against ωB97M-V": {"on_each_member's_sign": {"agree": 3, "disagree": 0}, "on_each_pair's_order": {"agree": 3, "disagree": 0}, "mean_difference": 3.57, "mean_absolute_difference_as_percent_of_the_mean_size": 4.3, "mean_absolute_difference_in_changes_between_members_as_percent_of_their_mean_size": 65.8}, "CCSD(T) against ωB97M-V": {"on_each_member's_sign": {"agree": 2, "disagree": 0}, "on_each_pair's_order": {"agree": 1, "disagree": 0}, "mean_difference": 10.3, "mean_absolute_difference_as_percent_of_the_mean_size": 10.9, "mean_absolute_difference_in_changes_between_members_as_percent_of_their_mean_size": 14.4}}}, {"quantity": "the path's highest free energy above the separate reactants at 25 °C, in kJ/mol", "methods_and_checks": ["Each cluster is a free molecule, whose name gives the bond that breaks after a dash, or as atoms 1 and 2 of its SMILES, and one step's rate isn't a film's etch rate. The functionals' values are def2-TZVPD single points by PySCF 2.15.1, in SMD water unless another continuum is named, on B3LYP-D4's structures, which a learned potential proposed, and with B3LYP-D4's vibrations. Any CCSD(T) is Psi4 1.11's DLPNO, with MP2's correction to the basis limit and ωB97M-V's solvation. The separate reactants are the cluster alone, and the etchant with its waters, each at 1 mol/L but for water, which is pure. Every method's barrier is along the path whose top is the lowest found by ωB97M-V, though it may start from a minimum beside that path, and every method's highest free energy is on that same path, which needn't be the lowest by the other methods. These calculations missed their check against measurements. ωB97M-V's barriers are 13 kJ/mol (17%) off on average for molecules in water, and order 49 of 53 clearly different pairs rightly, but its differences are about as far off as the measured ones are large. Against films' etch rates it's 27 kJ/mol (30%) off for Si, Ge and their compounds, and 44 (54%) too low for metals' oxides. It orders only 24 of 35 clear pairs of films rightly, and wrongly makes nitride faster than silica in dilute HF, and Ge slower than Si in H₂O₂."], "members": [{"member": "Si(OH)₃–NHSiH₃", "ωB97M-V": 88.9, "PBE0-D3(BJ)": 83.7, "r²SCAN-D4": 73.3, "LC-ωPBE-D3(BJ)": 87.9, "CCSD(T)": 98.4, "ωB97M-V in C-PCM": 88.2}, {"member": "Si(NHSiH₃)(OH)₂–NHSiH₃", "ωB97M-V": 93.8, "PBE0-D3(BJ)": 86.2, "r²SCAN-D4": 77.2, "LC-ωPBE-D3(BJ)": 91.7, "ωB97M-V in C-PCM": 98.6}, {"member": "Si(NHSiH₃)₂(OH)–NHSiH₃", "ωB97M-V": 100.0, "PBE0-D3(BJ)": 100.4, "r²SCAN-D4": 91.6, "LC-ωPBE-D3(BJ)": 101.8, "CCSD(T)": 111.1, "ωB97M-V in C-PCM": 106.6}], "agreement": {"margin": 4.0, "all methods": {"on_each_member's_sign": {"agree": 3, "disagree": 0}, "on_each_pair's_order": {"agree": 2, "disagree": 0, "too_close_to_tell": 1}}, "PBE0-D3(BJ) against ωB97M-V": {"on_each_member's_sign": {"agree": 3, "disagree": 0}, "on_each_pair's_order": {"agree": 2, "disagree": 0, "too_close_to_tell": 1}, "mean_difference": -4.13, "mean_absolute_difference_as_percent_of_the_mean_size": 4.7, "mean_absolute_difference_in_changes_between_members_as_percent_of_their_mean_size": 72.1}, "r²SCAN-D4 against ωB97M-V": {"on_each_member's_sign": {"agree": 3, "disagree": 0}, "on_each_pair's_order": {"agree": 2, "disagree": 0, "too_close_to_tell": 1}, "mean_difference": -13.5, "mean_absolute_difference_as_percent_of_the_mean_size": 14.4, "mean_absolute_difference_in_changes_between_members_as_percent_of_their_mean_size": 73.9}, "LC-ωPBE-D3(BJ) against ωB97M-V": {"on_each_member's_sign": {"agree": 3, "disagree": 0}, "on_each_pair's_order": {"agree": 2, "disagree": 0, "too_close_to_tell": 1}, "mean_difference": -0.433, "mean_absolute_difference_as_percent_of_the_mean_size": 1.7, "mean_absolute_difference_in_changes_between_members_as_percent_of_their_mean_size": 35.1}, "ωB97M-V in C-PCM against ωB97M-V": {"on_each_member's_sign": {"agree": 3, "disagree": 0}, "on_each_pair's_order": {"agree": 3, "disagree": 0}, "mean_difference": 3.57, "mean_absolute_difference_as_percent_of_the_mean_size": 4.3, "mean_absolute_difference_in_changes_between_members_as_percent_of_their_mean_size": 65.8}, "CCSD(T) against ωB97M-V": {"on_each_member's_sign": {"agree": 2, "disagree": 0}, "on_each_pair's_order": {"agree": 1, "disagree": 0}, "mean_difference": 10.3, "mean_absolute_difference_as_percent_of_the_mean_size": 10.9, "mean_absolute_difference_in_changes_between_members_as_percent_of_their_mean_size": 14.4}}}, {"quantity": "the free energy of the whole reaction with the neutral reagent, between separate molecules with no explicit water at 25 °C, in kJ/mol", "methods_and_checks": ["Each cluster is a free molecule, whose name gives the bond that breaks after a dash, or as atoms 1 and 2 of its SMILES, and one step's rate isn't a film's etch rate. The functionals' values are def2-TZVPD single points by PySCF 2.15.1, in SMD water unless another continuum is named, on B3LYP-D4's structures, which a learned potential proposed, and with B3LYP-D4's vibrations. Any CCSD(T) is Psi4 1.11's DLPNO, with MP2's correction to the basis limit and ωB97M-V's solvation. The separate reactants are the cluster alone, and the etchant with its waters, each at 1 mol/L but for water, which is pure.", "Against eight measured equilibria, ωB97M-V's net reactions are 28 kJ/mol (109%) too favourable for the four in which HF replaces a borate's OH, and 6 (47%) off on average for the rest."], "members": [{"member": "Si(OH)₃–NHSiH₃", "ωB97M-V": -37.4, "PBE0-D3(BJ)": -35.2, "r²SCAN-D4": -40.4, "LC-ωPBE-D3(BJ)": -33.6, "CCSD(T)": -36.3, "ωB97M-V in C-PCM": -41.5}, {"member": "Si(NHSiH₃)(OH)₂–NHSiH₃", "ωB97M-V": -35.9, "PBE0-D3(BJ)": -32.6, "r²SCAN-D4": -39.0, "LC-ωPBE-D3(BJ)": -30.7, "CCSD(T)": -35.3, "ωB97M-V in C-PCM": -40.0}, {"member": "Si(NHSiH₃)₂(OH)–NHSiH₃", "ωB97M-V": -36.5, "PBE0-D3(BJ)": -31.5, "r²SCAN-D4": -39.7, "LC-ωPBE-D3(BJ)": -28.9, "CCSD(T)": -36.4, "ωB97M-V in C-PCM": -41.7}], "agreement": {"margin": 4.0, "all methods": {"on_each_member's_sign": {"agree": 3, "disagree": 0}, "on_each_pair's_order": {"agree": 0, "disagree": 0, "too_close_to_tell": 3}}, "PBE0-D3(BJ) against ωB97M-V": {"on_each_member's_sign": {"agree": 3, "disagree": 0}, "on_each_pair's_order": {"agree": 0, "disagree": 0, "too_close_to_tell": 3}, "mean_difference": 3.5, "mean_absolute_difference_as_percent_of_the_mean_size": 9.6, "mean_absolute_difference_in_changes_between_members_as_percent_of_their_mean_size": null}, "r²SCAN-D4 against ωB97M-V": {"on_each_member's_sign": {"agree": 3, "disagree": 0}, "on_each_pair's_order": {"agree": 0, "disagree": 0, "too_close_to_tell": 3}, "mean_difference": -3.1, "mean_absolute_difference_as_percent_of_the_mean_size": 8.5, "mean_absolute_difference_in_changes_between_members_as_percent_of_their_mean_size": null}, "LC-ωPBE-D3(BJ) against ωB97M-V": {"on_each_member's_sign": {"agree": 3, "disagree": 0}, "on_each_pair's_order": {"agree": 0, "disagree": 0, "too_close_to_tell": 3}, "mean_difference": 5.53, "mean_absolute_difference_as_percent_of_the_mean_size": 15.1, "mean_absolute_difference_in_changes_between_members_as_percent_of_their_mean_size": null}, "CCSD(T) against ωB97M-V": {"on_each_member's_sign": {"agree": 3, "disagree": 0}, "on_each_pair's_order": {"agree": 0, "disagree": 0, "too_close_to_tell": 3}, "mean_difference": 0.6, "mean_absolute_difference_as_percent_of_the_mean_size": 1.6, "mean_absolute_difference_in_changes_between_members_as_percent_of_their_mean_size": null}, "ωB97M-V in C-PCM against ωB97M-V": {"on_each_member's_sign": {"agree": 3, "disagree": 0}, "on_each_pair's_order": {"agree": 0, "disagree": 0, "too_close_to_tell": 3}, "mean_difference": -4.47, "mean_absolute_difference_as_percent_of_the_mean_size": 12.2, "mean_absolute_difference_in_changes_between_members_as_percent_of_their_mean_size": null}}}]}